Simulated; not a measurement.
{"material": "amorphous B₀.₉Ti₀.₁O₁.₅₅ on monolayer MoS₂", "family": "amorphous insulators on monolayer channels", "design": {"channel": "MoS2", "host": "B", "guest": "Ti", "share": 0.1, "nitrogen": 0}, "what": "one cell of amorphous B₀.₉Ti₀.₁O₁.₅₅", "formula": "Ti5B46O79", "method": "Quenched from the melt with the learned potential PET-MAD, which also gave the vibrations, and relaxed with its cell in r²SCAN (our DFT code). The gap with vibrations is from one snapshot, so its difference from the gap at rest is noisy. A gap is at Γ. It passes over one filled level for every 20 anions, and up to as many empty ones that are spread over fewer than ten atoms. The optical permittivity is from r²SCAN in VASP.", "check_against_measurements": {"summary": "This method failed its check, against 20 barriers for holes by photoemission on MoS₂ and WS₂ of one or more layers. A change of insulator was 1.31 eV off (root mean square), where 0.5 was allowed and predicting no change gives 1.28. The values were 1.0 eV off, and the worst, one each of TiO₂ and ZnO, 2.5 eV. Three changes of channel on silica were 0.95 eV off, against 0.57. Six conduction edges by internal photoemission were from 0.4 eV too low to 1.4 eV too high. These figures are from before hydrogen was tethered to the anions in the melt. The channel's gap, which the barrier for electrons subtracts, is unchecked, as are the density, the permittivity and the bonds.", "properties": {}}, "caveats": ["By our own rule, a cell is partly crystallised if its cations' strongest Bragg peak is over half a perfect crystal's. Glassy ones have 0.15 to 0.4 of it, and some lie between.", "The hybrid's gaps of these glasses can miss those of real films by about 2 eV either way. Silica's is 9.9 eV against a measured 8.9 (Afanas'ev and Stesmans, 2000)."], "quench_ps": 13.8, "partly_crystallised": false, "density_g_cm3": 1.645, "optical_permittivity_zz": 2.115, "gap_ev": {"r2scan": 4.703, "hse06": 6.081, "dielectric_dependent_pbe0": 9.354, "dielectric_dependent_pbe0_with_vibrations": 8.948}, "cations": {"B": {"anions_around": 2.978, "median_bond_angstrom": 1.367}, "Ti": {"anions_around": 4.4, "median_bond_angstrom": 1.821}}, "largest_force_left_ev_angstrom": 0.035, "structure_from_learned_potential": {"lattice_angstrom": [[12.313, 0.0, 0.0], [0.0, 12.313, 0.0], [0.0, 0.0, 12.313]], "sites_fractional": [["O", 0.8131, 0.6059, 0.1979], ["O", 0.2568, 0.2441, 0.9854], ["O", 0.6152, 0.8379, 0.9846], ["O", 0.8473, 0.8745, 0.7506], ["B", 0.9675, 0.8349, 0.0164], ["O", 0.1663, 0.0535, 0.2696], ["O", 0.0281, 0.1475, 0.9619], ["O", 0.128, 0.4992, 0.8965], ["O", 0.6501, 0.8676, 0.1738], ["B", 0.9848, 0.8946, 0.1985], ["O", 0.6575, 0.7217, 0.4815], ["B", 0.5202, 0.5874, 0.2547], ["Ti", 0.8517, 0.381, 0.8708], ["B", 0.5129, 0.8681, 0.9548], ["B", 0.8722, 0.907, 0.8556], ["B", 0.3487, 0.4777, 0.713], ["O", 0.409, 0.5722, 0.7185], ["O", 0.3954, 0.1112, 0.9948], ["B", 0.6207, 0.3846, 0.8872], ["B", 0.0865, 0.8714, 0.4844], ["O", 0.3421, 0.0149, 0.5513], ["O", 0.1697, 0.041, 0.6591], ["O", 0.6455, 0.0574, 0.2079], ["O", 0.1551, 0.9942, 0.8496], ["B", 0.5425, 0.1858, 0.5291], ["B", 0.2973, 0.1454, 0.0258], ["O", 0.4758, 0.5467, 0.3493], ["O", 0.5721, 0.261, 0.4535], ["O", 0.0105, 0.79, 0.2296], ["O", 0.457, 0.1605, 0.7997], ["O", 0.2935, 0.3207, 0.3239], ["B", 0.7101, 0.014, 0.8721], ["O", 0.9886, 0.7306, 0.0477], ["O", 0.6033, 0.2361, 0.2631], ["Ti", 0.3381, 0.7369, 0.7491], ["B", 0.1588, 0.1014, 0.1694], ["O", 0.8008, 0.5062, 0.4477], ["B", 0.1284, 0.0566, 0.7626], ["O", 0.6189, 0.4991, 0.4739], ["O", 0.0656, 0.42, 0.0649], ["B", 0.2129, 0.8995, 0.8563], ["B", 0.7095, 0.4509, 0.4216], ["O", 0.4269, 0.8615, 0.0242], ["O", 0.244, 0.648, 0.3197], ["O", 0.2748, 0.4877, 0.2298], ["O", 0.3131, 0.6902, 0.8889], ["B", 0.0002, 0.1797, 0.859], ["O", 0.5164, 0.9712, 0.6689], ["B", 0.9683, 0.7336, 0.5502], ["O", 0.6136, 0.4638, 0.807], ["O", 0.002, 0.6018, 0.1895], ["O", 0.5646, 0.8901, 0.5003], ["B", 0.4175, 0.8847, 0.1346], ["O", 0.331, 0.3265, 0.1382], ["B", 0.3005, 0.3784, 0.2293], ["O", 0.2786, 0.4534, 0.7929], ["O", 0.4536, 0.6303, 0.1786], ["B", 0.3102, 0.316, 0.6044], ["O", 0.3565, 0.4163, 0.6226], ["O", 0.7981, 0.443, 0.7492], ["B", 0.6396, 0.8169, 0.5324], ["B", 0.2338, 0.4648, 0.8924], ["O", 0.6881, 0.5793, 0.6716], ["O", 0.9502, 0.8527, 0.908], ["O", 0.2407, 0.0829, 0.0982], ["O", 0.2339, 0.6864, 0.6594], ["O", 0.6826, 0.6961, 0.0935], ["B", 0.2497, 0.738, 0.9664], ["B", 0.5389, 0.9823, 0.5582], ["O", 0.9917, 0.9751, 0.2722], ["O", 0.9019, 0.437, 0.1737], ["B", 0.7455, 0.8833, 0.711], ["B", 0.458, 0.6316, 0.6343], ["O", 0.5579, 0.0777, 0.5076], ["O", 0.9839, 0.8278, 0.4916], ["O", 0.7099, 0.8433, 0.6189], ["B", 0.5927, 0.9646, 0.1867], ["Ti", 0.7467, 0.6144, 0.539], ["O", 0.2324, 0.477, 0.4198], ["B", 0.9055, 0.5467, 0.1881], ["B", 0.6478, 0.8, 0.087], ["B", 0.6047, 0.1605, 0.1827], ["O", 0.111, 0.9615, 0.4259], ["O", 0.2569, 0.3026, 0.5085], ["O", 0.482, 0.9621, 0.1802], ["O", 0.671, 0.9417, 0.7812], ["Ti", 0.3132, 0.6836, 0.1896], ["O", 0.346, 0.8273, 0.1956], ["O", 0.1967, 0.8355, 0.9466], ["O", 0.2876, 0.4355, 0.9849], ["B", 0.0132, 0.1961, 0.0599], ["B", 0.7074, 0.6275, 0.1781], ["O", 0.0532, 0.6835, 0.6016], ["B", 0.9689, 0.3789, 0.1087], ["B", 0.0476, 0.4698, 0.9661], ["O", 0.4662, 0.5945, 0.5322], ["O", 0.4927, 0.9004, 0.8487], ["O", 0.7048, 0.3609, 0.3609], ["B", 0.5206, 0.546, 0.4511], ["O", 0.9412, 0.4811, 0.9345], ["B", 0.2604, 0.3681, 0.419], ["O", 0.0498, 0.1333, 0.7708], ["O", 0.0711, 0.1665, 0.1489], ["O", 0.5715, 0.1861, 0.0831], ["O", 0.2806, 0.8704, 0.7738], ["O", 0.1701, 0.8249, 0.5421], ["O", 0.9576, 0.9161, 0.0919], ["O", 0.8133, 0.9899, 0.9024], ["O", 0.9255, 0.258, 0.8383], ["B", 0.6995, 0.4958, 0.7432], ["B", 0.0017, 0.7075, 0.1561], ["B", 0.551, 0.9384, 0.764], ["O", 0.6311, 0.5824, 0.2444], ["B", 0.2593, 0.0253, 0.6049], ["O", 0.7208, 0.3654, 0.9352], ["O", 0.6421, 0.0868, 0.9046], ["O", 0.2354, 0.6874, 0.0647], ["O", 0.9372, 0.2776, 0.0758], ["O", 0.5327, 0.3256, 0.9141], ["O", 0.4676, 0.7374, 0.6657], ["O", 0.3236, 0.2338, 0.6777], ["O", 0.8695, 0.6878, 0.5588], ["B", 0.4296, 0.2027, 0.7045], ["B", 0.2911, 0.3376, 0.0342], ["O", 0.5061, 0.2242, 0.6249], ["Ti", 0.5189, 0.1782, 0.9408], ["B", 0.1533, 0.7311, 0.5999], ["B", 0.2483, 0.5383, 0.328], ["B", 0.6264, 0.2806, 0.3592], ["B", 0.0882, 0.9983, 0.3246]]}, "structure_after_r2scan": {"lattice_angstrom": [[13.547, 0.138, 0.642], [0.138, 12.397, 0.395], [0.642, 0.395, 12.072]], "sites_fractional": [["O", 0.7608, 0.5588, 0.1343], ["O", 0.3124, 0.2842, 0.9901], ["O", 0.5757, 0.8341, 0.9659], ["O", 0.84, 0.8633, 0.7494], ["B", 0.9416, 0.8417, 0.0148], ["O", 0.2058, 0.0487, 0.259], ["O", 0.0726, 0.1832, 0.9815], ["O", 0.1205, 0.5334, 0.9199], ["O", 0.6219, 0.8426, 0.152], ["B", 0.0284, 0.8638, 0.1724], ["O", 0.7006, 0.7301, 0.4637], ["B", 0.5124, 0.6218, 0.2665], ["Ti", 0.8837, 0.4081, 0.8704], ["B", 0.4855, 0.8796, 0.9463], ["B", 0.8472, 0.8995, 0.8529], ["B", 0.3241, 0.4719, 0.7392], ["O", 0.3688, 0.5713, 0.7284], ["O", 0.4413, 0.1541, 0.9819], ["B", 0.6766, 0.377, 0.8677], ["B", 0.104, 0.8478, 0.4688], ["O", 0.3142, 0.0295, 0.5578], ["O", 0.1467, 0.043, 0.668], ["O", 0.6439, 0.0151, 0.215], ["O", 0.1468, 0.9986, 0.8655], ["B", 0.5288, 0.1704, 0.5191], ["B", 0.3484, 0.1838, 0.0231], ["O", 0.4777, 0.6051, 0.3772], ["O", 0.5668, 0.2567, 0.4532], ["O", 0.0058, 0.7593, 0.2107], ["O", 0.4057, 0.071, 0.7593], ["O", 0.271, 0.3376, 0.3571], ["B", 0.6984, 0.0038, 0.8405], ["O", 0.9094, 0.742, 0.0588], ["O", 0.6495, 0.1833, 0.2918], ["Ti", 0.2901, 0.7306, 0.7475], ["B", 0.2109, 0.1174, 0.1666], ["O", 0.7675, 0.5132, 0.3836], ["B", 0.1186, 0.0628, 0.7789], ["O", 0.6004, 0.4867, 0.4508], ["O", 0.0425, 0.436, 0.078], ["B", 0.2012, 0.9041, 0.8684], ["B", 0.6834, 0.453, 0.3882], ["O", 0.4103, 0.8847, 0.0311], ["O", 0.2501, 0.6674, 0.3515], ["O", 0.2831, 0.5101, 0.2619], ["O", 0.2922, 0.6931, 0.8984], ["B", 0.0285, 0.2058, 0.8859], ["O", 0.5034, 0.9431, 0.6515], ["B", 0.9908, 0.7035, 0.5051], ["O", 0.674, 0.4407, 0.7706], ["O", 0.915, 0.6009, 0.2005], ["O", 0.6078, 0.8881, 0.4995], ["B", 0.412, 0.9043, 0.1413], ["O", 0.3163, 0.3485, 0.1657], ["B", 0.2895, 0.3994, 0.2598], ["O", 0.2585, 0.4497, 0.8281], ["O", 0.4482, 0.6621, 0.194], ["B", 0.2954, 0.3108, 0.638], ["O", 0.3435, 0.4025, 0.6584], ["O", 0.8502, 0.4579, 0.7352], ["B", 0.6819, 0.8194, 0.5238], ["B", 0.212, 0.4848, 0.9243], ["O", 0.7425, 0.5525, 0.6195], ["O", 0.9268, 0.8718, 0.9075], ["O", 0.296, 0.1129, 0.0959], ["O", 0.182, 0.6746, 0.6955], ["O", 0.6534, 0.686, 0.0549], ["B", 0.2505, 0.7486, 0.9856], ["B", 0.556, 0.9692, 0.5531], ["O", 0.0851, 0.9274, 0.2244], ["O", 0.8765, 0.4206, 0.167], ["B", 0.757, 0.8889, 0.6951], ["B", 0.4239, 0.6283, 0.6388], ["O", 0.5651, 0.0694, 0.5002], ["O", 0.0189, 0.7991, 0.4474], ["O", 0.7451, 0.8343, 0.6045], ["B", 0.5832, 0.9421, 0.1799], ["Ti", 0.7827, 0.6139, 0.4847], ["O", 0.2357, 0.4946, 0.4588], ["B", 0.8496, 0.528, 0.1685], ["B", 0.6141, 0.7876, 0.0593], ["B", 0.6331, 0.1257, 0.2056], ["O", 0.1427, 0.9339, 0.406], ["O", 0.2404, 0.3148, 0.5497], ["O", 0.485, 0.966, 0.175], ["O", 0.6913, 0.9667, 0.7362], ["Ti", 0.3191, 0.7133, 0.2152], ["O", 0.3428, 0.8559, 0.2174], ["O", 0.1995, 0.8454, 0.9687], ["O", 0.2491, 0.4603, 0.024], ["B", 0.0612, 0.2139, 0.0884], ["B", 0.6748, 0.6156, 0.1416], ["O", 0.046, 0.6595, 0.587], ["B", 0.9641, 0.3752, 0.1293], ["B", 0.0364, 0.4959, 0.98], ["O", 0.4895, 0.5761, 0.5707], ["O", 0.4686, 0.9099, 0.8412], ["O", 0.6874, 0.3572, 0.3383], ["B", 0.5246, 0.5579, 0.4643], ["O", 0.9465, 0.5104, 0.9376], ["B", 0.2484, 0.3836, 0.4569], ["O", 0.0549, 0.1478, 0.7945], ["O", 0.1341, 0.1895, 0.1551], ["O", 0.6095, 0.1745, 0.1065], ["O", 0.2533, 0.8697, 0.7742], ["O", 0.1527, 0.8111, 0.5584], ["O", 0.992, 0.9063, 0.0759], ["O", 0.7746, 0.9664, 0.9005], ["O", 0.962, 0.2886, 0.8744], ["B", 0.756, 0.4841, 0.7087], ["B", 0.9421, 0.7006, 0.1575], ["B", 0.4599, 0.9774, 0.7489], ["O", 0.6093, 0.5953, 0.2345], ["B", 0.2328, 0.0309, 0.611], ["O", 0.7583, 0.3759, 0.9269], ["O", 0.6327, 0.0779, 0.8825], ["O", 0.2552, 0.7068, 0.0927], ["O", 0.9771, 0.2663, 0.1333], ["O", 0.598, 0.313, 0.9029], ["O", 0.4006, 0.7347, 0.6412], ["O", 0.3046, 0.2161, 0.7019], ["O", 0.9096, 0.6526, 0.4794], ["B", 0.39, 0.1547, 0.6836], ["B", 0.2928, 0.3663, 0.0582], ["O", 0.4582, 0.1954, 0.6016], ["Ti", 0.5717, 0.18, 0.9684], ["B", 0.1264, 0.7138, 0.6142], ["B", 0.2543, 0.5583, 0.3618], ["B", 0.6334, 0.2653, 0.3604], ["B", 0.1427, 0.9684, 0.2968]]}, "run_times": ["r²SCAN and HSE06 on the channel in our DFT code, 2 runs (3 to 12 atoms): 8 to 30 s each on 16 vCPUs (AMD EPYC, Intel Xeon).", "melt, quench and vibrations of the glass with PET-MAD, 6 runs (130 atoms): 2,050 to 2,421 s each on 4 vCPUs (Intel Xeon).", "r²SCAN relaxation of the glass in our DFT code, 6 runs (130 atoms): 234 to 874 s each on 16 vCPUs (AMD EPYC).", "levels of the glass in our DFT code, once with HSE06 and twice with dielectric-dependent PBE0, 6 runs (130 atoms): 256 to 439 s each on 16 vCPUs (AMD EPYC).", "melt and quench of the film with PET-MAD, 16 runs (152 atoms): 2,511 to 3,055 s each on 4 vCPUs (AMD EPYC).", "relaxation of the sheet on the film with PET-MAD and D3, 16 runs (188 atoms): 616 to 870 s each on 4 vCPUs (AMD EPYC).", "r²SCAN+rVV10 relaxation of the stack in our DFT code, 16 runs (188 atoms): 75 to 127 s each on 16 vCPUs (AMD EPYC, Intel Xeon)."]}